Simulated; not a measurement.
{"formula": "ScAl2Ge", "space_group": "P4/mmm", "property": "optical response and colour of a metal", "method": {"name": "r²SCAN", "program": "dft", "known_error": "In our tests on 21 metals, its reflectance near 633 nm missed the measured one by 4 percentage points in the median, but by 19 to 28 in copper, TiN and AuAl₂, and in an earlier test by 38 in VN."}, "notes": ["The spectrum is that of independent particles, without local fields or spin–orbit coupling. The free electrons' damping isn't calculated, but taken as 0.1 eV. The transitions between bands are smeared by 0.1 eV, and their lifetimes, which would smooth peaks and dips, are left out.", "A reflectance is a flat surface's at normal incidence, and the colour is that of its mirror reflection in daylight. They and ε are means over polarisations. The film is free-standing and has that mean ε, and the sunlight is AM1.5G. The sphere is far smaller than the wavelength, and a value for a range is a mean over photon energy.", "The lowest plasmon is taken as the first energy at which ε₁ rises through zero with an ε₂ under 2, or under 5 if that zero is sharp. The strongest peak of energy loss can lie far higher. Over 8 eV ε₁ often grazes zero, so the plasmon can be many eV wide, and another zero could have counted. Its energy hasn't been tested against measurement."], "caution": "The crystal's structure or ground state is in some doubt; see the notes after the results.", "values": {"unscreened_plasma_energy_of_free_electrons_eV": 6.44, "least_unscreened_plasma_energy_over_polarisations_eV": 6.27, "polarisation_of_plasmon_and_onset": "none, as they are those of the mean ε", "lowest_plasmon_eV": 16.05, "interband_onset_eV": null, "reflectance_percent": {"450 nm": 64, "550 nm": 67, "633 nm": 66, "650 nm": 66}, "permittivity_at_633_nm": {"ε1": -10, "ε2": 25}, "interband_ε2": {"0.5 eV": 81, "0.75 eV": 88, "1 eV": 52, "1.25 eV": 31, "1.5 eV": 29, "2 eV": 24, "3 eV": 14, "5 eV": 10}, "plasmonic_quality_−ε1/ε2_at_633_nm": 0.4, "colour_CIELAB": {"L*": 85, "a*": -1, "b*": 2, "C*": 2}, "sunlight_absorbed_by_an_opaque_piece_percent": 29, "daylight_through_a_10_nm_film_percent": 17, "width_of_hyperbolic_range_eV": 0.0, "absorption_of_a_small_sphere_in_water_um2_per_um3": {"400 to 700 nm": 12, "700 to 1350 nm": 3.7}, "mean_interband_ε2_from_800_to_2500_nm": 56}, "structure": {"cell": {"a": 3.995, "c": 4.325}, "sites": [["Sc", "1a", 0, 0, 0], ["Al", "2e", 0, 0.5, 0.5], ["Ge", "1c", 0.5, 0.5, 0]], "relaxed_in": "r²SCAN", "starting_structure": "a calculated one from the Alexandria database"}, "ground_state": {"method": "r²SCAN", "program": "dft", "energy_above_hull_meV_per_atom": 79, "magnetic_order": "none"}, "notes_on_the_results": {"notes": ["The free electrons' plasma energy is 6.44 eV (6.3 across c and 6.8 along c). With the transitions between bands, the lowest plasmon lies at 16.05 eV, where the mean ε₁ rises through zero and ε₂, with the free electrons' part, is 0.10.", "Up to 8 eV, the mean ε₂ of the transitions between bands has a local peak of 98 at 0.6 eV. It is already over 1 at 0.3 eV, the lowest energy that is looked at, so no onset is given. A clear window, in which it stays under 1 just above the plasmon, is looked for only where the plasmon lies under 5 eV.", "At 633 nm, by axis, ε is −3.3 + 26i across c and −24 + 23i along c. Depending on the polarisation, it reflects 60% across c and 77% along c, a contrast of 17 points.", "The absorption of a small sphere of it in water has no strong, clear peak between 0.5 and 5 eV, but rises to 47 μm² per μm³ by 5 eV. The sphere's plasmon needs ε₁ near −3.5 and a small ε₂.", "The remaining notes are on the crystal's structure and ground state.", "Another structure of this formula, one from Alexandria in space group I4/mmm, lies 35 meV per atom below the crystal."]}, "run_times": {"this_property": ["r²SCAN single point with independent-particle optics (4 atoms, 864 k-points, 44 bands, k·p interpolation between the k-points): 55 s on 4 vCPUs (Intel Xeon)."]}}